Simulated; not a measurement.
{"subject": "ZnTe with Li on 1.56% of the Zn sites (2.8×10²⁰ cm⁻³)", "series": ["Dopants on 1.56% of the Zn sites of ZnTe (2.8×10²⁰ cm⁻³)", "Li on Zn in ZnTe"], "host": {"name": "ZnTe", "space_group": "F-43m", "conventional_vectors_ang": {"a": [6.081, 0.0, 0.0], "b": [0.0, 6.081, 0.0], "c": [0.0, 0.0, 6.081]}, "about": "Its lattice was relaxed beforehand in our DFT code, with r²SCAN+rVV10.", "conduction_edge_at": "Γ", "valence_edge_at": "Γ"}, "cell": {"about": "One neutral dopant in a periodic cell with the undoped lattice, so the dopants form an ordered array, all of them substitutional, with no pairs, clusters or compensating defects. It doesn't show whether so much can be dissolved, or how much of it would be active in a real sample. In particular, one neutral dopant can't form a negative DX centre by taking another's electron.", "formula": "Zn63Te64Li", "nearest_dopants_apart_ang": 17.2, "vectors_ang": [[0.0, 12.163, 12.163], [12.163, 0.0, 12.163], [12.163, 12.163, 0.0]]}, "structure": {"method": "r²SCAN in VASP 6.6.1 (our patched build), on a k-mesh of 3×3×3, through Γ, with our own optimiser. PBEsol first relaxed 6 starts with no symmetry in a cell of 64 atoms: the dopant on its site, with its neighbours moved out or in, with a bond broken in either of two ways, and shaken. r²SCAN then relaxed the lowest few there, each with the symmetry that it nearly had, and the best once more with no symmetry and a bond stretched. The lowest, and up to three others that might be lower at this concentration, were then relaxed in this cell. A form with less symmetry is taken only if it's lower by about 0.03 eV. In r²SCAN, a dopant whose valence differs from the replaced atom's began with a moment, and unless one is given lost it, or was lower without it. A hybrid's own relaxation, which wasn't run, might trap a carrier that this leaves free.", "site": "Zn site, beside 4 Te", "point_group": "-43m", "keeps_the_site's_symmetry": true, "dopant's_move_ang": 0.0, "bonds_ang": ["Te 2.650", "Te 2.650", "Te 2.650", "Te 2.650"], "the_replaced_atom's_bonds_ang": ["Te 2.633", "Te 2.633", "Te 2.633", "Te 2.633"], "atoms_near_the_dopant_ang": ["Li 0.000 0.000 0.000", "Te 1.530 -1.530 -1.530", "Te -1.530 1.530 -1.530", "Te -1.530 -1.530 1.530", "Te 1.530 1.530 1.530"]}, "lattice_strain": {"method": "r²SCAN in VASP 6.6.1 (our patched build): the doped cell's stress, less the undoped cell's and corrected for the plane waves' cutoff and the forces left on its atoms, over the host's stiffness. This is the strain that would free the cell, to first order, averaged over the dopant's orientations. It includes the free carriers' own effect. The bands below are at the undoped lattice, and the gap's further change is the undoped host's under this strain, in r²SCAN.", "known_error": "Against measured lattices, for 17 dopants in Si, Ge, diamond, GaAs, GaSb and two oxides, the median error in the strain over the dopants' density was 0.25 Å³, or 9%, with every sign right, which passed our check. In those oxides, Nb's in SrTiO₃ was 1% too large, and Sn's in In₂O₃ 37% too small. It has no layered host.", "mean_linear_strain_percent": -0.013, "linear_strain_over_the_dopants'_density_ang3": -0.47, "gap's_further_change_eV": 0.002}, "bands": {"method": "Each method is a self-consistent run in VASP 6.6.1 (our patched build) on the structure above, with a Gaussian smearing of 0.08 eV and no spin–orbit coupling. Our own script unfolds its orbitals by projecting them on the host's Bloch states. A doped cell's band edge is where most of the weight of the host's edge state has gone, so the dopant's own states may lie in the gap beyond it. Where the dopant splits degenerate states, an edge or valley is the mean of those that fold onto one k-point of the cell. Changes are from the same cell with no dopant, and an edge's own shift is against the mean potential at the cores of the host's atoms beyond the dopant's neighbours. A share on an atom is that of the weight within all the atoms' spheres. Carriers count as free where over half of their orbital (or 35%, if that gives a whole number of them) lies on the host's few states nearest the edge, or nearly all on its nearest dozen, and the edge itself holds some. Two filled orbitals that share one such state evenly count as one. The plane waves reach 430 eV, with the PAW files Li_GW, Te_GW and Zn_GW. The undoped host's Fermi surface for that many carriers comes from fine k-meshes of its primitive cell, in the same method, at 0 K, and gives the rigid bands' values. The unfolded band's shift and slope at 4 pairs of k-points then give the values with the dopant, and those with the same carriers in a uniform background in its place. Those points lie away from the array's Bragg planes, on HSE06's surface for the nearest of 0.5, 1, 2 or 3 carriers in the cell. An ordered array also slows an orbital just by mixing in the host's states that it folds nearby, as a random alloy wouldn't. So the slope is divided by that which the same mixture of up to 14 of the nearest would have in the rigid bands. The Fermi level and the edges keep the array's repulsion between those states, except among nearly level ones, whose mean is taken. The optical mass is ne²/ε₀ωp², with ωp unscreened, so a measured plasma edge lies lower by about √ε∞. It has no enhancement by phonons. None of these functionals has the carriers' dynamical screening, which narrows a real doped crystal's gap, and only the hybrid has part of their exchange. The absorption edge is the lowest vertical transition that the carriers don't block, whether or not it's allowed, with no excitons or band tails. The band that holds no carriers is taken to shift as its edge does. The array folds host states near the valence edge onto each other, and the dopant's self-consistent potential mixes them. The scattering potential is the root-mean-square matrix element between those that first become nearly level, about 0.14 eV from the edge and 0.45 Å⁻¹ apart, times the cell's volume. Where a second band is nearly level at the same wavevector, the mean includes the element with it too, which may be zero by symmetry. In the Born approximation the rate of scattering between them goes as its square. It isn't a mobility, and says nothing of scattering between other states. It's left out where the dopant mixes them strongly with further levels.", "known_error": "The masses missed our check against measured plasma energies: for 10 pairs of host and dopant, HSE06's median error was 32%, and the meta-GGAs' 19 to 34%. In HSE06, Mo in In₂O₃ got no mass, and counts as a miss. P in Ge was within 1%, Sn in In₂O₃ about 10% too light, C in GaAs 45% too heavy, and Nb in SrTiO₃ 65% too light. Two labs' masses for Al in ZnO themselves differ by a factor of 1.8. The rise of the absorption edge, or of the Fermi level over the valence edge, missed our check: for 10 donors in oxides and GaN, HSE06's was always above the measured one, by a median of 0.24 eV, or 82%, and the meta-GGAs' by 0.23 to 0.29 eV. It had the right order in 39 of the 41 pairs of one lab's samples that differ by over 0.05 eV. The gap's narrowing by carriers missed our check: for Si in β-Ga₂O₃ and Zn in GaAs, HSE06 gave only about 12% of that inferred from measurements, and the meta-GGAs about 5%. In our tests on F in ZnO and Al in Si, a cutoff of 620 eV with finer grids moved the meta-GGAs' change of gap, Fermi level and mass by at most 1%. For Al in 54 atoms of Si, a finer k-mesh moved HSE06's by 3%, 1% and under 1%. The array's shape matters. For 147 dopants in two shapes of cell, scaled to one concentration, r²SCAN's change of gap differed by a median of 0.012 eV (28% of it), and for one in ten by over 0.04 eV, or more than its own size. Between two shapes of cell, for 120 donors and acceptors in r²SCAN, the dopant's effect on the Fermi level differed by a median of 0.006 eV (2% of its depth), and for one in ten by over 0.04 eV (9%). Its effect on the mass differed by under 4% of the mass for nine in ten. ", "r²SCAN, a meta-GGA": {"k_mesh": "3×3×3, through Γ", "spin": "It was run without spin.", "outcome": "Each dopant gives 1 free hole to the host's valence band, or 2.8×10²⁰ cm⁻³.", "undoped_gap_eV": 1.861, "gap_change_eV": 0.005, "conduction_edge": {"shift_eV": 0.035, "weight_kept_percent": 97, "on_the_dopant_percent": 0.0}, "valence_edge": {"shift_eV": 0.03, "weight_kept_percent": 98, "on_the_dopant_percent": 0.2}, "next_valleys": [{"band": "conduction", "at": "L", "from_the_edge_when_undoped_eV": 0.355, "change_eV": -0.006}], "free_holes": {"with_the_dopant": {"fermi_level_below_the_valence_edge_eV": 0.099, "fermi_level_below_the_conduction_edge_eV": 1.965, "absorption_edge's_rise_eV": 0.182, "optical_mass_in_electron_masses": 0.513, "unscreened_plasma_energy_eV": 0.864}, "undoped_in_a_uniform_background": {"gap_change_eV": 0.005, "fermi_level_below_the_valence_edge_eV": 0.102, "absorption_edge's_rise_eV": 0.184, "optical_mass_in_electron_masses": 0.498, "unscreened_plasma_energy_eV": 0.877}, "undoped_with_rigid_bands": {"fermi_level_below_the_valence_edge_eV": 0.102, "absorption_edge's_rise_eV": 0.179, "optical_mass_in_electron_masses": 0.497, "unscreened_plasma_energy_eV": 0.878, "states_at_the_fermi_level_per_eV_cm3": 4.2e+21}, "rigid_bands'_change_with_spin_orbit_coupling": {"fermi_level's_depth_eV": 0.095, "optical_mass_percent": 7}}, "band_at_the_fermi_surface": {"slope_over_the_undoped_band's": 0.97, "at_each_pair_of_k_points": [0.97, 0.97, 0.97, 0.97], "with_only_the_seven_nearest_put_down_to_the_array": 0.97, "with_the_array's_own_slowing": 0.95, "weight_kept_percent": 96, "on_the_dopant_percent": 0.3, "on_the_replaced_atom_when_undoped_percent": 0.3}, "scattering_potential_for_holes_eV_ang3": 20.0}, "TASK, a meta-GGA made for band gaps": {"k_mesh": "3×3×3, through Γ", "spin": "It was run without spin.", "outcome": "Each dopant gives 1 free hole to the host's valence band, or 2.8×10²⁰ cm⁻³.", "undoped_gap_eV": 2.624, "gap_change_eV": 0.002, "conduction_edge": {"shift_eV": 0.031, "weight_kept_percent": 96, "on_the_dopant_percent": 0.0}, "valence_edge": {"shift_eV": 0.029, "weight_kept_percent": 98, "on_the_dopant_percent": 0.2}, "next_valleys": [{"band": "conduction", "at": "L", "from_the_edge_when_undoped_eV": 0.262, "change_eV": -0.004}], "free_holes": {"with_the_dopant": {"fermi_level_below_the_valence_edge_eV": 0.101, "fermi_level_below_the_conduction_edge_eV": 2.728, "absorption_edge's_rise_eV": 0.176, "optical_mass_in_electron_masses": 0.514, "unscreened_plasma_energy_eV": 0.864}, "undoped_in_a_uniform_background": {"gap_change_eV": 0.0, "fermi_level_below_the_valence_edge_eV": 0.104, "absorption_edge's_rise_eV": 0.176, "optical_mass_in_electron_masses": 0.497, "unscreened_plasma_energy_eV": 0.878}, "undoped_with_rigid_bands": {"fermi_level_below_the_valence_edge_eV": 0.104, "absorption_edge's_rise_eV": 0.177, "optical_mass_in_electron_masses": 0.497, "unscreened_plasma_energy_eV": 0.878, "states_at_the_fermi_level_per_eV_cm3": 4.1e+21}}, "band_at_the_fermi_surface": {"slope_over_the_undoped_band's": 0.97, "at_each_pair_of_k_points": [0.97, 0.97, 0.97, 0.97], "with_only_the_seven_nearest_put_down_to_the_array": 0.97, "with_the_array's_own_slowing": 0.95, "weight_kept_percent": 96, "on_the_dopant_percent": 0.2, "on_the_replaced_atom_when_undoped_percent": 0.3}, "scattering_potential_for_holes_eV_ang3": 19.0}, "LAK, a meta-GGA made for gaps and bonding": {"k_mesh": "3×3×3, through Γ", "spin": "It was run without spin.", "outcome": "Each dopant gives 1 free hole to the host's valence band, or 2.8×10²⁰ cm⁻³.", "undoped_gap_eV": 2.135, "gap_change_eV": 0.0, "conduction_edge": {"shift_eV": 0.031, "weight_kept_percent": 97, "on_the_dopant_percent": 0.0}, "valence_edge": {"shift_eV": 0.031, "weight_kept_percent": 98, "on_the_dopant_percent": 0.2}, "next_valleys": [{"band": "conduction", "at": "L", "from_the_edge_when_undoped_eV": 0.255, "change_eV": -0.003}], "free_holes": {"with_the_dopant": {"fermi_level_below_the_valence_edge_eV": 0.1, "fermi_level_below_the_conduction_edge_eV": 2.235, "absorption_edge's_rise_eV": 0.177, "optical_mass_in_electron_masses": 0.52, "unscreened_plasma_energy_eV": 0.858}, "undoped_in_a_uniform_background": {"gap_change_eV": 0.001, "fermi_level_below_the_valence_edge_eV": 0.102, "absorption_edge's_rise_eV": 0.18, "optical_mass_in_electron_masses": 0.506, "unscreened_plasma_energy_eV": 0.87}, "undoped_with_rigid_bands": {"fermi_level_below_the_valence_edge_eV": 0.102, "absorption_edge's_rise_eV": 0.179, "optical_mass_in_electron_masses": 0.505, "unscreened_plasma_energy_eV": 0.871, "states_at_the_fermi_level_per_eV_cm3": 4.2e+21}}, "band_at_the_fermi_surface": {"slope_over_the_undoped_band's": 0.97, "at_each_pair_of_k_points": [0.97, 0.97, 0.97, 0.97], "with_only_the_seven_nearest_put_down_to_the_array": 0.97, "with_the_array's_own_slowing": 0.95, "weight_kept_percent": 97, "on_the_dopant_percent": 0.3, "on_the_replaced_atom_when_undoped_percent": 0.3}, "scattering_potential_for_holes_eV_ang3": 19.0}, "no_result": {"HSE06": "It wasn't run in this cell."}, "agreement": "The methods agree on the number of free carriers. At the undoped lattice the gap changes by no more than 0.01 eV in r²SCAN, TASK and LAK. Against the rigid bands', the optical mass changes by no more than 8% in r²SCAN, TASK and LAK."}, "run_times": ["PBEsol relaxation of a doped cell in VASP, 6 runs (64 atoms): 243 to 397 s each on 16 vCPUs (AMD EPYC, Intel Xeon).", "r²SCAN relaxation of a doped cell in VASP, 3 runs (64 to 128 atoms): 1,446 to 7,676 s each on 32 vCPUs (AMD EPYC, Intel Xeon).", "r²SCAN bands of the doped cell in VASP (128 atoms): 5,675 s on 32 vCPUs (AMD EPYC).", "r²SCAN bands of the undoped cell in VASP (128 atoms): 4,540 s on 32 vCPUs (AMD EPYC).", "r²SCAN bands of the undoped cell with carriers in a uniform background in VASP (128 atoms): 3,368 s on 32 vCPUs (AMD EPYC).", "TASK bands of the doped cell in VASP (128 atoms): 5,640 s on 32 vCPUs (Intel Xeon).", "TASK bands of the undoped cell in VASP (128 atoms): 17,679 s on 32 vCPUs (AMD EPYC).", "TASK bands of the undoped cell with carriers in a uniform background in VASP (128 atoms): 21,939 s on 32 vCPUs (AMD EPYC).", "LAK bands of the doped cell in VASP (128 atoms): 3,657 s on 32 vCPUs (Intel Xeon).", "LAK bands of the undoped cell in VASP (128 atoms): 4,153 s on 32 vCPUs (AMD EPYC).", "LAK bands of the undoped cell with carriers in a uniform background in VASP (128 atoms): 3,407 s on 32 vCPUs (AMD EPYC).", "r²SCAN stress of the doped cell in VASP (128 atoms): 5,679 s on 60 vCPUs (AMD EPYC).", "r²SCAN stress of the undoped cell in VASP (128 atoms): 4,585 s on 60 vCPUs (Intel Xeon)."]}